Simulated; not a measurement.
{"film": "amorphous In–Ga–Zn oxide (In:Ga:Zn = 1:1:2)", "defect": "a doubly ionised oxygen vacancy", "series": "Oxygen vacancies in whole cells of amorphous In–Ga–Zn oxides, from film to film", "method": "Plane-wave PAW DFT in our DFT code, at the one k-point (¼, ¼, ¼) and at the film's own fixed lattice. r²SCAN found the structures, with the middle of a smooth cutoff at 330 eV in the searches and then at 540 eV. HSE06, DD-PBE0 and HISS are single points at those structures, at 510 eV. DD-PBE0 has 1/ε∞ = 0.28 of exact exchange, by the film's calculated ε∞, and HISS is a double range-separated hybrid. An even number of electrons was relaxed without spin, and then tested for a lower magnetic state in r²SCAN, but not in the hybrids. \"HSE06, relaxed\" has each structure converged again in HSE06. The search alone was at the k-point (½, ½, ½). A site is named by the metals about its O in the perfect film. A vacancy's site is the O's place that is left over when all O are matched to those by the least movement. The vacancy was relaxed at every O, and again with each near O halfway into it. Further starts came from a learned potential, which relaxed nine hard shakes at every O, and annealed the 16 lowest sites for 16 ps at up to 900 K. The neutral vacancy was relaxed at every O and about the lowest ionised forms, with metals drawn together, but had no anneal of its own, which may raise the level. A neutral form counts only if it keeps its electrons, though one that gives them to the conduction band may lie lower. A minimum or a hop wasn't kept if its atoms that move over 0.5 Å (16 or more, for a neutral form) form a chain across the cell, and so join their own images. A glass can relax for good when it's disturbed. So at low or limiting minima the defect was undone and the film relaxed, and any gain of over 0.05 eV was added back there, and at each minimum that is nearer to that film than to the first. That test can miss a gain, so a low site may still owe some of its depth to one. It can also find a gain that a form hadn't taken, which puts that form too high. A vacancy's O was put back in its own place and in other holes, 24 of them for the lowest sites. A minimum's chain across the cell was counted from the first film. But once the search had ended, up to two refused minima of charge +2 were tested further, if they lay over 0.05 eV under the lowest and had no chain as counted from a film that had relaxed for good. Each was kept if it stayed that low after more tests for a gain, and also after allowing for its change against plain vacancies in a cell four times as large. A gain that those tests found was also added back at any kept minimum that is nearer to its film than to every earlier one. The table's energies are r²SCAN single points at 540 eV on the search's structures. An O's lowest minimum may also be one that the search for hops came upon, and the low sites were searched hardest. The cell's lowest were relaxed again at 540 eV. A linear fit of ours, of the hybrids' energies to interatomic distances, then picked any further minima of charge +2 that a hybrid might put under the lowest, and up to three of those were converged too. One was passed over if it lay in another relaxed film, or if its own or a neighbour's undoing showed a gain in r²SCAN, or by that fit one of over half its depth in a hybrid. No value is the fit's. A formation energy has the Fermi level at the same method's conduction edge, with the atoms at rest, counts O from ½O₂ and H from ½H₂, and has Kumagai and Oba's correction for a charge's images, as the mean over the cell's converged structures at that charge. The level is the Fermi level at which the lowest forms that were found at the two charges tie, wherever they lie in the cell. It's counted from that edge, so one in the gap is negative. Lengths, charges and harmonic wavenumbers are r²SCAN's. In, Ga and Zn count as bonded to O within 2.65, 2.35 and 2.5 Å, and to H within 2.45, 2.2 and 2.25. A bond to O is broken or made if it passes that by 0.15 Å on both sides.", "film's_making": "The film is modelled by 8 cubic, periodic and stoichiometric cells of 162 atoms, with no surface and no hydrogen of their own. A learned potential cooled each from a melt, at 30 K/ps from 1,900 to 700 K, at no pressure. Most compositions were cooled more slowly, but those like this one then tend to crystallise. r²SCAN relaxed the cells to zero pressure, though a cube keeps a shear stress of about 1 GPa, and aged them: it put a vacancy (neutral, and +2) or a proton at each O, or a hydride beside each metal atom, relaxed, undid that and relaxed again, and kept any form that was over 0.04 eV lower with no O–O or metal–metal bond. A wider search can still find lower ones. A sputtered or ALD film isn't made so, and its structure may differ.", "known_errors": "In six cells of different compositions, r²SCAN's search for the ionised vacancy went on with more starts at every O, about 65% more hops and a longer anneal at 1,000 K, which lowered the lowest site in two, by 0.05 and 0.15 eV (2 and 10% of the long-range barrier). None of those cells was of lowered density. A minimum that is nearer to several relaxed films than to the first takes the greatest of their gains, which may be too much. At the search's own sites every method takes r²SCAN's gain, which the lowest has in about a third of the cells. Some of a site's depth in a hybrid may be a gain of the film's that r²SCAN lacks. The remaining tests were of defects at single sites in such films. Forms in five compositions were relaxed again in cells eight times as large, in r²SCAN at the lower cutoff and with no new search. Some bare vacancies then gave their electrons to the band, and fell by 0.4 to 1.5 eV (30% of r²SCAN's gap or more), so the small cell can hold forms that a film wouldn't. They were all three neutral ones whose filled level lay within 0.3 eV of the conduction edge, three of 13 from there to 0.7, and seven of nine at +1 within 0.6, but none of 13 deeper forms. With electrons kept at the defect, 39 levels moved by 0.05 eV (root mean square; 4% of that gap), and 81 formation energies by 0.06, but 20 others, in which more than five atoms move over 0.5 Å, by 0.18 (15%). At the same structures, 16 r²SCAN levels differed in VASP by 0.04 eV, and 40 formation energies by 0.07 (root mean squares; 3 and 5% of the gap). From each method's conduction edge, 29 levels lay on average 0.57 eV higher in r²SCAN than in the RPA with G₀W₀'s edge, and 0.40 higher in HSE06 (19 and 14% of G₀W₀'s gap). DD-PBE0's and HISS's differed from the RPA's by 2 and 5% of it (root mean squares), though their gaps are 17% wider.", "lab_check": "We found no measured thermodynamic level or formation energy of this defect in an amorphous film, so those and their trends with composition are unchecked. In crystalline ZnO, each method makes the vacancy deep, with no stable +1 charge, as is observed. Its filled level's depth there was 32% (1.0 eV) less than its absorption peak's energy in HSE06, which misses our bar of 0.8 eV, and 9 to 11% less in DD-PBE0 and HISS. With no bar set, 53 neutral vacancies' filled levels in amorphous InGaZnO₄ were compared with the mean optical depths of states in two sorts of transistor, which were put down to vacancies only by comparison with DFT. On average HSE06's were 17 and 31% too shallow, DD-PBE0's 36 and 13% too deep, and HISS's within 15%. HSE06's gap of amorphous InGaZnO₄ is 21% under measured ones, and DD-PBE0's and HISS's are 8 to 9% over.", "cell": {"name": "cell 1", "atoms": "In18 Ga18 Zn36 O90", "side_Å": 12.81, "film's_density_g/cm³": 5.67, "defects_per_cm³": "5e+20"}, "table_in_r²SCAN": {"columns": "the O that was taken out and its metals; after a plain relaxation, the O whose place is vacant, the furthest move of an atom in Å and the energy; and the energy of the lowest minimum that was found with the first O's place vacant. Energies are in eV, over the table's lowest.", "rows": ["72 Ga2Zn 72 1.3 1.41 1.41", "73 In2Zn2 73 0.6 2.25 1.53", "74 InZn3 74 1.2 0.78 0.11", "75 Zn4 75 0.7 1.88 1.88", "76 InGaZn 76 1.3 2.11 1.84", "77 InZn3 77 1.1 0.99 0.75", "78 InZn3 78 0.7 2.11 1.96", "79 In2GaZn 79 0.7 2.51 2.51", "80 InGa2 80 0.8 3.34 3.34", "81 Ga2Zn2 81 1.0 0.98 0.59", "82 InZn3 82 1.3 1.30 1.30", "83 GaZn2 83 1.0 1.62 1.62", "84 InGaZn 84 0.6 2.32 2.32", "85 In2Zn2 85 0.9 1.75 0.71", "86 InGaZn2 120 3.4 0.49 3.06", "87 InGaZn2 87 1.5 1.13 1.13", "88 In2GaZn 88 0.8 1.28 0.90", "89 InGaZn2 89 1.1 2.69 2.69", "90 In3 90 0.5 1.81 1.81", "91 InGaZn 91 1.0 1.51 1.51", "92 In2Zn2 85 2.3 1.84 2.33", "93 InGa2 93 0.8 1.25 0.82", "94 In2Zn2 94 1.3 0.67 0.67", "95 In2Zn2 95 1.5 0.69 0.63", "96 In2Ga 96 1.2 1.57 1.48", "97 InZn3 97 1.0 2.30 2.30", "98 InGaZn2 98 1.2 2.05 2.00", "99 InGaZn 99 0.9 1.33 1.31", "100 InZn2 100 1.0 1.89 1.15", "101 InGaZn 101 0.8 1.36 0.72", "102 InGaZn2 102 1.5 0.67 0.67", "103 In2GaZn 103 1.2 2.12 2.12", "104 In2GaZn 104 1.0 2.39 1.87", "105 InGaZn 105 1.0 2.02 1.78", "106 InGa2Zn 106 0.8 2.04 2.04", "107 InZn3 107 0.7 1.99 1.86", "108 GaZn2 108 0.9 1.86 1.62", "109 InGaZn2 109 0.9 3.17 2.42", "110 InZn3 110 1.3 1.67 1.67", "111 In2Ga2 111 0.8 2.41 2.41", "112 In2Ga 112 0.7 0.79 0.56", "113 InGaZn 113 1.5 1.58 1.49", "114 GaZn3 114 1.2 2.39 1.67", "115 InGaZn2 115 0.9 1.61 1.58", "116 In2GaZn 116 1.2 2.53 2.53", "117 GaZn2 117 1.2 2.05 1.80", "118 In3Zn 118 0.5 0.75 0.71", "119 In2GaZn 119 1.1 0.51 0.48", "120 In2Zn 120 1.0 0.53 0.49", "121 InGaZn 121 0.8 2.44 1.40", "122 InGaZn 122 0.7 2.13 1.45", "123 InGaZn 123 0.9 2.07 1.01", "124 InGaZn2 124 1.1 0.73 0.57", "125 GaZn2 125 1.3 0.60 0.04", "126 InGaZn 126 1.6 1.10 1.10", "127 Ga2Zn 127 0.7 1.40 1.28", "128 InGa2 128 1.2 1.60 1.57", "129 InGaZn 129 0.9 2.48 2.24", "130 InZn3 130 1.8 1.10 0.98", "131 In3Zn 131 0.7 3.17 2.10", "132 Ga2Zn 132 0.5 2.85 2.85", "133 InGaZn 133 0.7 2.56 1.67", "134 InZn3 134 0.7 2.47 1.12", "135 In2Ga 135 0.9 1.04 0.66", "136 Ga2Zn 136 0.8 2.15 1.90", "137 InGa2Zn 137 1.1 1.73 1.73", "138 InGaZn 138 1.2 2.06 2.06", "139 InZn3 139 1.2 0.65 0.00", "140 Zn4 140 0.9 1.88 1.88", "141 InGa2Zn 141 0.9 2.03 1.71", "142 InGaZn2 142 1.1 2.22 2.22", "143 InZn3 143 1.4 2.00 1.98", "144 Ga2Zn 144 0.7 2.97 2.92", "145 GaZn3 145 1.7 1.75 1.75", "146 InGaZn2 146 1.0 2.10 1.71", "147 In2GaZn 147 1.2 1.42 1.42", "148 In2Zn2 148 0.4 1.37 1.03", "149 GaZn3 149 0.9 2.32 2.06", "150 In3 150 1.2 0.99 0.55", "151 GaZn2 135 1.8 0.81 0.50", "152 InGa2 152 1.1 1.67 1.55", "153 In2Zn 153 0.7 1.65 1.12", "154 In2Zn 154 1.2 0.90 0.56", "155 Zn3 155 0.7 1.67 1.67", "156 InGa2Zn 156 1.1 1.55 1.55", "157 In2Zn2 157 0.9 2.59 2.46", "158 Zn4 158 0.9 2.01 1.97", "159 GaZn3 159 1.1 0.80 0.69", "160 InZn2 160 1.2 1.06 0.76", "161 Ga2Zn 161 1.5 1.56 1.56"], "after_a_plain_relaxation": {"mean_eV": 1.71, "standard_deviation_eV": 0.68, "mean_by_metals_eV": {"In2Zn": "1.03 at 3 sites", "In2Ga": "1.13 at 3 sites", "GaZn2": "1.39 at 5 sites", "InZn3": "1.58 at 11 sites", "In2Zn2": "1.59 at 7 sites", "InGaZn2": "1.69 at 10 sites", "GaZn3": "1.81 at 4 sites", "In2GaZn": "1.82 at 7 sites", "InGa2Zn": "1.84 at 4 sites", "Zn4": "1.92 at 3 sites", "InGaZn": "1.93 at 14 sites", "InGa2": "1.96 at 4 sites", "Ga2Zn": "2.06 at 6 sites"}}}, "cell's_gap_eV": {"r²SCAN": 1.35, "HSE06": 2.51, "DD-PBE0": 3.5, "HISS": 3.42, "HSE06, relaxed": 2.56}, "lowest_at_charge_+2": [{"site": "O 139 (InZn3)", "its_metals_in_the_perfect_film_(and_how_many_O_each_has)": "Zn at 1.94 Å (4 O), Zn at 1.94 Å (4 O), In at 2.07 Å (4 O), Zn at 2.10 Å (5 O)", "film's_change": {"furthest_move": "Zn by 1.55 Å", "move_over_0.5_Å": "5 Zn, 12 O, 3 In and 2 Ga", "bonds_broken": "2 In–O, 1 Ga–O and 4 Zn–O", "bonds_made": "5 In–O, 3 Ga–O and 6 Zn–O"}, "atoms_within_3.5_Å_xyz": "O -0.65 -0.15 1.59; Zn 0.36 1.43 1.06; Zn 1.18 0.07 -1.72; Zn -1.12 -1.75 0.67; O 0.66 1.89 -1.03; O -0.53 -0.16 -2.58; O 0.28 -3.03 0.25; Zn -2.98 0.01 -0.78; O 2.05 1.18 2.00; O -2.37 -1.79 -0.90; O 2.46 -1.20 -1.86; O -0.89 2.92 1.34; Ga -2.14 0.31 2.58; O -2.57 1.73 -1.56", "formation_energy_eV": {"r²SCAN": 2.03}, "notes": ["Here or in a minimum beside it the film itself has relaxed for good, for which 0.15 eV, from the search, was added to every method's energy."]}, {"site": "O 125 (GaZn2)", "its_metals_in_the_perfect_film_(and_how_many_O_each_has)": "Ga at 1.85 Å (4 O), Zn at 1.90 Å (4 O), Zn at 1.93 Å (4 O)", "film's_change": {"furthest_move": "O by 1.74 Å", "move_over_0.5_Å": "7 O, 6 Zn, 2 In and 1 Ga", "bonds_broken": "3 In–O and 5 Zn–O", "bonds_made": "1 In–O, 2 Ga–O and 6 Zn–O"}, "atoms_within_3.5_Å_xyz": "O -1.39 -0.88 0.20; Zn -0.39 -1.52 -1.34; Ga -0.62 -1.06 1.91; Zn 2.03 1.37 -0.16; O 1.16 -1.31 1.99; O 1.30 1.95 1.58; O 1.33 1.55 -1.97; Zn 2.28 -1.72 0.41; O 1.25 -2.66 -0.88; O 0.51 -1.01 -2.95; O -1.10 0.45 2.96; O 3.29 -0.05 0.02", "formation_energy_eV": {"r²SCAN": 2.07, "HSE06": 2.31, "DD-PBE0": 3.21, "HISS": 3.44, "HSE06, relaxed": 2.39}, "notes": ["Here or in a minimum beside it the film itself has relaxed for good, for which 0.14 eV, from the search, was added to every method's energy."]}, {"site": "O 139 (InZn3)", "its_metals_in_the_perfect_film_(and_how_many_O_each_has)": "Zn at 1.94 Å (4 O), Zn at 1.94 Å (4 O), In at 2.07 Å (4 O), Zn at 2.10 Å (5 O)", "film's_change": {"furthest_move": "O by 1.79 Å", "move_over_0.5_Å": "9 O, 5 Zn, 1 In and 2 Ga", "bonds_broken": "3 In–O, 1 Ga–O and 4 Zn–O", "bonds_made": "4 In–O, 2 Ga–O and 7 Zn–O"}, "atoms_within_3.5_Å_xyz": "Zn 0.34 1.26 1.30; O 0.70 1.63 -0.62; O -0.65 -0.33 1.81; Zn 1.16 0.05 -1.68; Zn -1.17 -1.72 0.62; O -0.44 0.19 -2.75; O 0.27 -2.99 0.21; O -2.30 -1.75 -1.05; Zn -2.96 0.04 -0.91; O 2.10 1.19 2.10; O -0.89 2.76 1.63; O 2.51 -1.14 -1.96; O -2.45 1.82 -1.50; O -3.15 0.76 1.12; Ga -2.18 0.26 2.67; In -0.61 2.31 -2.55", "formation_energy_eV": {"r²SCAN": 2.08, "HSE06": 2.46, "DD-PBE0": 3.41, "HISS": 3.87, "HSE06, relaxed": 2.52}, "notes": ["Here or in a minimum beside it the film itself has relaxed for good, for which 0.14 eV, from the search, was added to every method's energy."]}, {"site": "O 125 (GaZn2)", "its_metals_in_the_perfect_film_(and_how_many_O_each_has)": "Ga at 1.85 Å (4 O), Zn at 1.90 Å (4 O), Zn at 1.93 Å (4 O)", "film's_change": {"furthest_move": "O by 1.73 Å", "move_over_0.5_Å": "6 O, 4 Zn, 1 In and 1 Ga", "bonds_broken": "3 In–O and 4 Zn–O", "bonds_made": "1 In–O, 1 Ga–O and 4 Zn–O"}, "atoms_within_3.5_Å_xyz": "O -1.41 -0.89 0.20; Zn -0.42 -1.52 -1.35; Ga -0.64 -1.05 1.91; Zn 2.05 1.38 -0.18; O 1.15 -1.30 1.98; O 1.29 1.96 1.56; Zn 2.25 -1.72 0.40; O 1.34 1.58 -2.00; O 1.21 -2.67 -0.88; O 0.50 -0.99 -2.94; O -1.11 0.46 2.95; O 3.27 -0.07 0.00", "formation_energy_eV": {"r²SCAN": 2.12, "HSE06": 2.32, "DD-PBE0": 3.22, "HISS": 3.39, "HSE06, relaxed": 2.39}, "notes": ["Here or in a minimum beside it the film itself has relaxed for good, for which 0.14 eV, from the search, was added to every method's energy."]}], "lowest_at_charge_0,_from_210_starts": [{"site": "O 85 (In2Zn2)", "trapped_electrons": {"of_the_highest_filled_level": "In with 3 O has 20% (and gains 0.67 e), In with 5 O has 12% (and gains 0.44 e)", "closest_of_those_metals": "In–In at 2.78 Å, against 3.47 in the perfect film"}, "film's_change": {"furthest_move": "Zn by 0.51 Å", "move_over_0.5_Å": "1 Zn", "bonds_made": "2 Zn–O"}, "atoms_within_3.5_Å_xyz": "In 0.00 1.58 0.75; In -0.21 0.56 -1.83; Zn -1.05 -2.00 -0.40; O 0.89 -1.56 -1.64; O 0.26 0.28 2.41; Zn 1.40 -1.16 1.88; O -1.94 -1.04 -1.79; O -2.00 -1.49 1.43; O -2.11 1.92 1.19; O 2.83 -0.99 0.79; Zn -2.96 0.17 1.39; Zn 2.54 -2.11 -0.75; O -1.97 1.85 -2.22", "formation_energy_eV": {"r²SCAN": 2.32, "HSE06": 2.14, "DD-PBE0": 2.21, "HISS": 2.64, "HSE06, relaxed": 2.13}}, {"site": "O 85 (In2Zn2)", "trapped_electrons": {"of_the_highest_filled_level": "In with 3 O has 21% (and gains 0.68 e), In with 5 O has 12% (and gains 0.41 e)", "closest_of_those_metals": "In–In at 2.79 Å, against 3.47 in the perfect film"}, "film's_change": {"furthest_move": "In by 0.43 Å"}, "atoms_within_3.5_Å_xyz": "In 0.02 1.55 0.73; In -0.14 0.50 -1.84; Zn -1.23 -2.01 -0.30; O 0.29 0.26 2.41; O 1.03 -1.49 -1.74; Zn 1.40 -1.19 1.83; O -1.89 -1.05 -1.79; O -2.04 -1.49 1.48; O -2.08 1.91 1.19; O 2.85 -1.00 0.76; Zn -2.97 0.20 1.46; O -1.92 1.84 -2.18; Zn 2.61 -2.10 -0.81", "formation_energy_eV": {"r²SCAN": 2.34, "HSE06": 2.16, "DD-PBE0": 2.24, "HISS": 2.62, "HSE06, relaxed": 2.16}}], "level_(+2/0)_from_the_conduction_edge_eV": {"r²SCAN": 0.14, "HSE06": -0.09, "DD-PBE0": -0.5, "HISS": -0.39, "HSE06, relaxed": -0.13}, "methods_agree_on_its_sign": false, "notes": ["The defect was undone at 49 minima of charge +2, and gains of up to 0.97 eV were added back at 128 of all 640.", "In the search's r²SCAN a refused minimum lay 0.30 eV (23% of the long-range barrier) under the lowest site, in a film that had relaxed for good, with the gain that was then known added back. It wasn't kept, as its own or a neighbouring minimum's test found a still lower film, though it may not have taken all that gain.", "In the search's r²SCAN a refused minimum lay 0.10 eV (8% of the long-range barrier) under the lowest site, in a film that had relaxed for good, with the gain that was then known added back. It wasn't kept, as its own or a neighbouring minimum's test found a still lower film, though it may not have taken all that gain.", "After those tests another refused minimum of that sort lay 0.24 eV (18% of the long-range barrier) under the lowest that is kept, in the search's r²SCAN. It didn't have the full tests, which most such minima fail."], "run_times": ["rough r²SCAN relaxations of a search, in our DFT code, 109 runs (161 to 162 atoms): 8 to 62 s each on one H200.", "relaxations with a learned potential, and not DFT, 2 runs (161 atoms): 99 to 115 s each on one shared H100.", "anneals by molecular dynamics, and relaxations with a learned potential, and not DFT, 2 runs (161 atoms): 293 to 448 s each on one shared H100.", "r²SCAN single points at the search's sites, with the search for lower states, in our DFT code, 7 runs (161 atoms): 20 to 95 s each on one H200.", "r²SCAN relaxation and single point, in our DFT code, 11 runs (161 to 162 atoms): 11 to 24 s each on one H200.", "single points in HSE06, DD-PBE0, HISS, with the search for lower states, in our DFT code, 18 runs (161 to 162 atoms): 36 to 60 s each on one H200.", "HSE06 relaxation and single point, in our DFT code, 11 runs (161 to 162 atoms): 20 to 45 s each on one H200.", "single points in r²SCAN, HSE06, DD-PBE0, HISS, with the search for lower states, in our DFT code (162 atoms): 114 s on one H200.", "single points in HSE06, with the search for lower states, in our DFT code (162 atoms): 39 s on one H200.", "the whole cell's rough r²SCAN force constants, by finite differences, in our DFT code, 14 runs (161 atoms): 112 to 143 s each on one H200.", "r²SCAN saddle search and single point, in our DFT code, 7 runs (161 atoms): 14 to 19 s each on one H200.", "HSE06 saddle search and single point, in our DFT code, 7 runs (161 atoms): 26 to 39 s each on one H200.", "the molecule O₂ in each method, in our DFT code (2 atoms): 54 s on one H200."]}